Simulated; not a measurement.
{"material": "amorphous SiO₂/largely crystalline HfO₂ with an oxide layer of 75% Ba and 25% Eu", "family": "dipole layers between amorphous silica and largely crystalline hafnia", "design": {"dopant": "Eu", "codopant": "Ba", "share": 75}, "added_cations_1e14_per_cm2": {"Ba": 5.44, "Eu": 1.81}, "method": "Learned potentials made this structure. NEP89 quenched the two films, and PET-MAD relaxed them, and then, with every mass set to 25 u, melted the middle of the stack at 5000 K, held it at 3200 K for 4.5 ps, cooled it to 1400 K in 9 ps and then to 100 K, and relaxed it. r²SCAN in VASP at 420 eV (PAW, Γ point, dipole correction) then relaxed it for up to 12 steps, towards 0.12 eV/Å. Atoms tagged 0 stayed where the potentials put them, and those tagged 2 moved as one body. A threshold shift is the vacuum step of a blank, which is the same stack with a layer of HfO₂, less this stack's. The learned potential is poor for open 4f shells, so it melted Y in place of Eu, and only the DFT relaxation tells the two apart. There Eu is trivalent, with its 4f electrons held in the core, so their levels are left out of the gap. Our DFT code has no PAW file of Eu, Gd or Yb with 4f in the core, so VASP calculated these cells. The undoped ones are our DFT code's.", "check_against_measurements": "This method missed its check: for six elements, differences between mean shifts were 0.32 V off, where 0.25 was allowed and predicting no change gives 0.44. That supports a large change's direction, and not its size. The other quantities are unchecked. No measured shift was compared for Ba. No measured shift was compared for Eu.", "limits": "There is no silicon channel, gate metal or fixed charge, and the layer was put at the interface by hand. The potentials have no explicit long-range electrostatics. PET-MAD's energies favour large dipoles more than r²SCAN's do, so it probably exaggerates differences between layers. The slab's free faces can set its gap. The melt's height is fixed by an assumed volume for each oxide, which the added thickness mostly repeats.", "note": "This is one small glass. Its step scatters from glass to glass by 0.6 to 1.2 V, depending on the layer, so only the mean of many is a prediction. A state's shares are of its weight inside VASP's PAW spheres, and another division would give other shares.", "zero_of_the_shifts": "The blank only adds HfO₂ to HfO₂, which should shift nothing, yet its vacuum step lies 0.26 ± 0.05 V from that of the stack with no layer, for an unknown cause. So the zero of these shifts is unsure by about that much, and those from the blank were mostly more negative than the measured ones.", "threshold_shift_of_all_cells_V": {"mean": -1.198, "standard_error": 0.086, "cells": 127, "mean_from_the_stack_with_no_layer": -0.934}, "r2SCAN": {"vacuum_step_hafnia_less_silica_eV": 0.761, "slab_gap_eV": 3.071, "highest_filled_state_shares": {"O": 0.93, "Si": 0.0, "Hf": 0.06, "Eu": 0.0, "Ba": 0.0}, "lowest_empty_state_shares": {"O": 0.62, "Si": 0.35, "Hf": 0.0, "Eu": 0.01, "Ba": 0.01}, "threshold_shift_V": -2.131, "largest_force_left_eV_per_angstrom": 0.081, "dopants": {"Ba": {"effective_coordination_number": 5.65, "oxygen_bond_angstrom": 2.701, "share_of_its_oxygens_on_Si": 0.57, "share_of_its_oxygens_on_Hf": 0.54}, "Eu": {"effective_coordination_number": 4.91, "oxygen_bond_angstrom": 2.29, "share_of_its_oxygens_on_Si": 0.73, "share_of_its_oxygens_on_Hf": 0.45}}, "Si_O_Si_bridges": 40, "oxygens_on_one_Si": 15, "O_O_bonds": 0}, "structure_from_the_learned_potentials": {"cell_angstrom": [10.5, 10.5, 30.0], "elements": "O O Si O O O O Si Si O O Si O O O Si O O Si Si Si O O Si O O O Si O O Si Si O O O O O Si Si O O O Si Si O O Si O O Si O O O O O O O O O Si O Si Si O O O O Si Si O O Si Hf O O O Hf Hf O O O Hf O Hf O Hf Hf O O Hf Hf O O O O Hf O O O O Hf Hf O Hf Hf O O O O O O O O O Hf Hf Hf Hf O O O O O Hf O O Hf O O O O Hf O O O Hf Hf O O O Hf O O O O O Eu O Ba Ba Ba O O O O Ba Ba Eu O O Ba", "tags": "10001011101011000110110111110011001110110101000100010101111001010000100011221212111121222222212221121212211211221112122212211111111212221122122111111111111111111", "positions_angstrom": [[9.638, 2.719, 10.808], [0.514, 7.755, 8.254], [7.578, 5.099, 6.292], [5.448, 2.96, 7.647], [10.011, 0.098, 11.304], [6.96, 9.418, 6.075], [9.027, 7.969, 11.741], [8.499, 3.609, 11.618], [2.643, 0.553, 9.739], [1.35, 4.02, 5.708], [6.879, 7.554, 14.517], [0.034, 3.964, 6.692], [1.267, 1.446, 9.817], [1.384, 1.152, 13.307], [3.249, 5.728, 5.938], [6.077, 6.374, 8.546], [7.47, 6.648, 5.719], [9.727, 6.282, 9.836], [10.22, 1.308, 10.214], [3.808, 7.034, 6.702], [5.782, 4.515, 10.771], [7.143, 3.621, 10.725], [5.039, 7.69, 5.874], [0.567, 5.6, 15.967], [0.6, 6.437, 12.168], [7.58, 9.886, 10.745], [5.149, 9.133, 10.038], [3.895, 4.018, 13.079], [6.71, 7.757, 7.979], [0.316, 5.029, 7.884], [6.433, 9.848, 9.633], [2.922, 0.955, 12.838], [4.504, 6.445, 8.076], [2.979, 3.756, 7.779], [8.389, 2.961, 13.068], [3.04, 0.311, 11.288], [8.795, 5.223, 11.953], [4.164, 3.02, 8.604], [9.665, 6.503, 11.422], [8.592, 10.075, 13.311], [4.05, 3.232, 5.456], [1.827, 6.018, 9.922], [5.555, 2.891, 6.04], [8.809, 9.584, 11.819], [9.461, 0.794, 8.886], [3.743, 1.508, 9.012], [9.966, 0.881, 7.357], [5.433, 7.366, 18.823], [0.534, 10.145, 7.044], [2.902, 4.169, 6.188], [2.411, 9.718, 8.784], [6.106, 6.017, 10.136], [6.595, 4.036, 5.528], [5.267, 4.614, 12.295], [0.008, 2.388, 7.08], [4.509, 7.666, 15.715], [3.047, 7.304, 12.091], [2.64, 4.717, 12.25], [3.724, 2.404, 12.847], [0.559, 6.25, 8.895], [9.084, 4.483, 6.127], [6.142, 7.618, 15.957], [1.488, 8.949, 7.698], [4.598, 3.846, 9.912], [8.576, 0.774, 6.547], [6.12, 1.372, 5.865], [6.996, 5.216, 7.828], [7.029, 0.372, 6.801], [2.134, 6.12, 11.568], [2.605, 8.134, 6.812], [6.599, 0.377, 8.426], [6.583, 7.89, 6.355], [1.485, 1.806, 19.375], [2.824, 8.894, 20.794], [6.393, 5.494, 24.536], [1.474, 0.246, 22.73], [4.121, 3.798, 20.287], [2.585, 8.993, 23.012], [4.98, 4.36, 18.297], [9.251, 3.745, 22.532], [2.358, 3.76, 19.158], [1.496, 5.632, 19.269], [8.174, 10.454, 18.739], [9.186, 3.634, 20.324], [3.951, 1.996, 24.501], [1.778, 8.95, 18.892], [10.498, 0.243, 24.118], [4.004, 0.247, 22.536], [9.199, 1.996, 24.492], [2.588, 1.996, 23.021], [7.835, 5.494, 23.009], [9.198, 5.499, 24.488], [6.394, 8.989, 24.537], [2.856, 1.951, 20.917], [1.142, 1.994, 24.544], [5.249, 0.24, 24.121], [4.001, 3.743, 22.537], [0.335, 7.549, 19.302], [9.556, 1.461, 15.81], [6.72, 3.742, 22.73], [4.202, 7.285, 20.428], [5.248, 7.241, 24.115], [8.002, 7.248, 18.851], [5.249, 3.742, 24.122], [7.837, 1.993, 23.014], [7.973, 5.484, 20.877], [2.798, 5.608, 20.899], [1.471, 3.744, 22.731], [5.448, 9.059, 20.714], [5.39, 10.488, 18.584], [9.248, 7.243, 22.525], [6.721, 0.242, 22.727], [10.448, 5.275, 20.441], [5.326, 5.471, 20.571], [0.136, 2.832, 16.764], [10.496, 3.744, 24.12], [6.696, 9.002, 19.049], [2.585, 5.496, 23.015], [1.14, 5.496, 24.538], [9.252, 0.248, 22.53], [6.369, 6.091, 16.667], [3.999, 7.241, 22.531], [6.394, 1.99, 24.541], [4.348, 0.337, 20.366], [8.002, 1.991, 20.812], [0.376, 10.392, 19.337], [9.25, 0.396, 20.416], [5.248, 2.153, 20.163], [0.084, 2.031, 20.844], [2.858, 7.08, 18.753], [3.647, 10.358, 13.786], [10.496, 7.243, 24.112], [8.329, 8.979, 20.852], [1.468, 7.244, 22.72], [3.951, 8.992, 24.487], [7.835, 8.993, 23.007], [6.58, 5.613, 18.932], [2.872, 0.27, 18.968], [6.719, 7.243, 22.719], [1.143, 8.991, 24.537], [9.216, 7.071, 20.419], [9.2, 8.994, 24.482], [3.949, 5.496, 24.492], [7.951, 4.152, 18.724], [6.742, 8.819, 16.879], [10.1, 6.826, 15.576], [4.115, 5.531, 16.468], [1.772, 1.954, 17.191], [9.371, 9.185, 16.706], [6.818, 2.041, 18.075], [1.912, 8.133, 14.406], [0.527, 5.018, 17.516], [4.18, 4.356, 14.619], [1.683, 9.143, 16.933], [10.032, 2.636, 18.614], [8.008, 5.285, 14.676], [3.687, 0.191, 16.467], [9.789, 1.405, 13.688], [0.002, 4.218, 15.228], [2.106, 5.961, 15.688], [5.209, 8.455, 12.634]]}, "structure_after_r2SCAN": {"cell_angstrom": [10.5, 10.5, 30.0], "elements": "O O Si O O O O Si Si O O Si O O O Si O O Si Si Si O O Si O O O Si O O Si Si O O O O O Si Si O O O Si Si O O Si O O Si O O O O O O O O O Si O Si Si O O O O Si Si O O Si Hf O O O Hf Hf O O O Hf O Hf O Hf Hf O O Hf Hf O O O O Hf O O O O Hf Hf O Hf Hf O O O O O O O O O Hf Hf Hf Hf O O O O O Hf O O Hf O O O O Hf O O O Hf Hf O O O Hf O O O O O Eu O Ba Ba Ba O O O O Ba Ba Eu O O Ba", "tags": "10001011101011000110110111110011001110110101000100010101111001010000100011221212111121222222212221121212211211221112122212211111111212221122122111111111111111111", "positions_angstrom": [[9.577, 2.594, 10.87], [0.514, 7.755, 8.254], [7.578, 5.099, 6.292], [5.448, 2.96, 7.647], [9.981, -0.066, 11.235], [6.96, 9.418, 6.075], [9.03, 7.852, 11.772], [8.35, 3.512, 11.519], [2.647, 0.54, 9.739], [1.35, 4.02, 5.708], [6.395, 7.417, 14.381], [0.034, 3.964, 6.692], [1.255, 1.409, 9.841], [1.268, 1.226, 13.133], [3.249, 5.728, 5.938], [6.077, 6.374, 8.546], [7.47, 6.648, 5.719], [9.715, 6.253, 9.815], [10.214, 1.216, 10.249], [3.808, 7.034, 6.702], [5.763, 4.505, 10.721], [7.095, 3.595, 10.494], [5.039, 7.69, 5.874], [0.036, 5.307, 15.5], [0.55, 6.215, 12.116], [7.554, 9.717, 10.688], [5.065, 9.138, 9.93], [3.87, 3.956, 13.001], [6.71, 7.757, 7.979], [0.316, 5.029, 7.884], [6.401, 9.794, 9.593], [2.818, 0.961, 12.784], [4.504, 6.445, 8.076], [2.979, 3.756, 7.779], [7.976, 2.827, 12.894], [3.04, 0.249, 11.27], [8.69, 5.099, 11.876], [4.164, 3.02, 8.604], [9.604, 6.369, 11.418], [8.521, 9.99, 13.268], [4.05, 3.232, 5.456], [1.839, 6.005, 9.866], [5.555, 2.891, 6.04], [8.768, 9.458, 11.797], [9.461, 0.794, 8.886], [3.743, 1.508, 9.012], [9.966, 0.881, 7.357], [4.724, 7.08, 18.561], [0.534, 10.145, 7.044], [2.902, 4.169, 6.188], [2.411, 9.718, 8.784], [6.088, 6.023, 10.132], [6.595, 4.036, 5.528], [5.306, 4.522, 12.268], [0.008, 2.388, 7.08], [3.939, 7.549, 15.496], [2.901, 7.308, 12.04], [2.686, 4.663, 12.104], [3.7, 2.356, 12.726], [0.559, 6.25, 8.895], [9.084, 4.483, 6.127], [5.56, 7.433, 15.774], [1.488, 8.949, 7.698], [4.54, 3.891, 9.886], [8.576, 0.774, 6.547], [6.12, 1.372, 5.865], [6.996, 5.216, 7.828], [7.029, 0.372, 6.801], [2.099, 6.056, 11.513], [2.605, 8.134, 6.812], [6.599, 0.377, 8.426], [6.583, 7.89, 6.355], [0.763, 1.525, 19.159], [2.069, 8.595, 20.511], [5.622, 5.221, 24.245], [0.703, -0.027, 22.439], [3.391, 3.541, 20.042], [1.814, 8.72, 22.721], [4.331, 4.094, 18.119], [8.48, 3.471, 22.241], [1.648, 3.505, 18.902], [0.778, 5.365, 18.994], [7.461, 10.208, 18.473], [8.458, 3.363, 20.076], [3.18, 1.723, 24.21], [1.037, 8.691, 18.64], [9.728, -0.03, 23.827], [3.233, -0.026, 22.245], [8.428, 1.723, 24.201], [1.817, 1.723, 22.73], [7.064, 5.22, 22.718], [8.427, 5.226, 24.197], [5.624, 8.716, 24.246], [2.112, 1.689, 20.657], [0.371, 1.721, 24.254], [4.479, -0.033, 23.83], [3.23, 3.47, 22.246], [-0.359, 7.283, 19.078], [8.999, 1.312, 15.666], [5.949, 3.468, 22.439], [3.474, 7.021, 20.161], [4.477, 6.968, 23.824], [7.292, 6.973, 18.626], [4.478, 3.469, 23.831], [7.066, 1.72, 22.723], [7.231, 5.223, 20.596], [2.039, 5.364, 20.609], [0.7, 3.471, 22.44], [4.702, 8.759, 20.466], [4.686, 10.21, 18.398], [8.478, 6.97, 22.234], [5.95, -0.031, 22.436], [9.696, 5.009, 20.112], [4.583, 5.224, 20.362], [-0.436, 2.689, 16.607], [9.725, 3.471, 23.829], [6.014, 8.735, 18.834], [1.814, 5.222, 22.724], [0.37, 5.223, 24.248], [8.482, -0.026, 22.239], [5.768, 5.918, 16.47], [3.228, 6.968, 22.24], [5.623, 1.717, 24.25], [3.619, 0.058, 20.133], [7.264, 1.719, 20.51], [-0.348, 10.132, 19.075], [8.512, 0.123, 20.148], [4.486, 1.885, 19.924], [-0.671, 1.737, 20.588], [2.148, 6.794, 18.429], [3.465, 10.369, 13.774], [9.725, 6.97, 23.821], [7.578, 8.711, 20.566], [0.697, 6.971, 22.429], [3.18, 8.719, 24.196], [7.064, 8.72, 22.716], [5.916, 5.354, 18.784], [2.144, -0.015, 18.757], [5.948, 6.97, 22.428], [0.372, 8.718, 24.246], [8.515, 6.8, 20.159], [8.429, 8.721, 24.191], [3.178, 5.223, 24.201], [7.249, 3.883, 18.455], [6.11, 8.641, 16.702], [9.541, 6.508, 15.117], [3.47, 5.451, 16.431], [1.119, 1.686, 16.999], [8.675, 9.042, 16.282], [6.06, 1.797, 17.855], [1.444, 7.986, 14.246], [-0.008, 4.821, 17.101], [4.074, 4.301, 14.539], [0.98, 8.898, 16.682], [9.416, 2.516, 18.409], [7.302, 5.028, 14.516], [3.066, -0.04, 16.361], [9.618, 1.51, 13.617], [-0.478, 3.85, 14.846], [1.574, 5.667, 15.2], [4.946, 8.595, 12.581]]}, "run_times": ["melt and quench of 2 cells with the learned potential PET-MAD, 64 runs (161 atoms): 1,944 to 5,264 s each on 4 vCPUs (AMD EPYC, Intel Xeon).", "r²SCAN relaxation in VASP, 128 runs (161 atoms): 1,142 to 6,429 s each on 16 vCPUs (AMD EPYC, Intel Xeon).", "HSE06 single point in VASP, 4 runs (161 atoms): 1,401 to 2,580 s each on 16 vCPUs (AMD EPYC)."]}